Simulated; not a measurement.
{"material": "amorphous Zn₇₀Sn₁₈In₁₂ oxide", "nominal_atomic_percent": {"In": 5.36, "O": 55.36, "Sn": 8.04, "Zn": 31.25}, "how_its_cells_were_made": "The learned potential PET-MAD-S 1.6 cooled 6 melts of about 103 atoms (starting temperature 2300 to 3200 K) at 52 to 630 K/ps, with its pressure corrected to DFT's, to 45% of their starting temperature, and then to 300 K in a few ps. VASP, in r²SCAN+rVV10 without spin, then relaxed each glass's atoms and volume at 0 K. Springs kept the hot anions from pairing. So fast a quench leaves more disorder than a real glass has, and the composition may really crystallise or unmix.", "cell": "Number 5 of 6. One cell's values scatter about the glass's.", "atoms_in_the_cell": {"In": 6, "O": 57, "Sn": 8, "Zn": 32}, "structure": {"method": "A learned potential's quench, last relaxed in r²SCAN+rVV10 by our DFT code.", "cubic_cell_side_angstrom": 10.82, "positions_angstrom": {"In": [[7.35, 2.59, 1.08], [8.6, 5.61, 5.42], [0.99, 0.98, 9.38], [1.79, 10.16, 1.87], [10.17, 9.31, 3.88], [10.03, 4.78, 10.41]], "O": [[7.23, 8.69, 9.35], [1.26, 2.96, 3.31], [5.23, 6.77, 0.14], [3.23, 5.42, 7.52], [9.41, 9.15, 7.22], [0.6, 0.23, 6.32], [4.07, 3.67, 4.53], [3.6, 9.58, 6.38], [8.26, 4.08, 7.01], [8.24, 3.56, 10.24], [0.33, 4.23, 8.8], [2.93, 0.97, 5.06], [8.56, 6.1, 9.44], [8.59, 10.47, 4.94], [5.36, 0.4, 3.55], [2.54, 2.11, 10.2], [6.36, 4.22, 2.15], [5.34, 2.13, 0.61], [2.85, 4.11, 1.47], [10.11, 1.55, 8.38], [3.86, 2.24, 7.59], [8.0, 0.76, 10.82], [2.32, 6.43, 9.94], [0.04, 5.98, 1.06], [1.43, 3.24, 6.13], [6.37, 2.85, 8.54], [4.6, 4.25, 9.98], [9.02, 9.53, 2.12], [10.51, 8.6, 10.29], [9.11, 7.62, 4.85], [6.13, 8.41, 6.03], [6.02, 6.03, 8.25], [5.88, 7.7, 2.89], [6.93, 2.46, 4.86], [8.13, 7.05, 1.38], [10.42, 5.67, 6.48], [10.72, 3.32, 0.99], [9.06, 4.64, 3.59], [3.52, 6.91, 5.02], [1.96, 10.14, 8.7], [4.22, 7.99, 8.52], [1.23, 5.68, 3.73], [0.73, 8.38, 2.4], [3.33, 9.15, 3.08], [0.98, 8.5, 5.09], [2.99, 9.09, 0.36], [3.19, 6.64, 2.19], [5.0, 0.29, 9.31], [3.06, 1.12, 2.07], [5.76, 9.64, 1.03], [9.9, 2.17, 5.55], [0.56, 0.66, 0.65], [6.69, 5.68, 4.61], [7.71, 0.78, 7.48], [1.36, 7.63, 7.66], [0.46, 0.24, 3.4], [8.37, 1.62, 2.59]], "Sn": [[2.12, 7.54, 3.71], [1.02, 1.6, 4.83], [7.34, 4.64, 8.7], [4.21, 6.07, 9.25], [9.48, 0.38, 6.69], [4.54, 2.27, 9.48], [1.68, 2.43, 1.28], [4.43, 8.09, 1.5]], "Zn": [[7.29, 8.79, 2.12], [10.01, 7.79, 1.16], [3.32, 3.75, 6.51], [5.95, 3.96, 4.15], [10.33, 3.4, 7.26], [1.36, 5.69, 8.23], [0.87, 4.87, 5.36], [4.88, 0.47, 1.57], [7.91, 8.81, 5.81], [3.27, 7.48, 6.83], [7.15, 7.08, 10.54], [4.76, 4.19, 1.09], [6.92, 2.39, 6.73], [7.33, 5.9, 2.67], [3.74, 9.68, 9.43], [6.61, 10.35, 10.15], [8.8, 2.8, 4.09], [3.63, 0.55, 6.93], [6.09, 8.1, 7.89], [10.67, 4.63, 2.54], [1.96, 5.85, 0.89], [9.51, 0.45, 1.37], [7.21, 0.66, 3.97], [5.42, 7.17, 4.73], [10.58, 7.63, 6.43], [1.44, 8.27, 9.62], [1.65, 9.51, 6.77], [2.78, 4.51, 3.39], [4.13, 10.04, 4.6], [9.14, 8.56, 9.05], [4.01, 1.86, 3.78], [8.26, 1.69, 9.16]]}}, "density": {"method": "The volume that VASP's r²SCAN+rVV10 gave after the learned potential's quench.", "known_error": "It was 4% from the measured density (root mean square) in 45 oxide glasses and dense films.", "g_per_cm3": 6.09}, "thermal_conductivity": {"method": "Calculated by the harmonic theory of Allen and Feldman, in r²SCAN+rVV10 without spin, by our plane-wave PAW DFT code. That relaxed the cell's atoms again at its volume, to 0.003 eV/Å, and found its force constants by perturbation theory, at 500 eV and Γ. They were interpolated to 4×4×4 wavevectors, with the long-ranged forces of the Born charges. A mode's diffusivity sums its couplings to the others by the heat flux, and we gave that sum's delta function a Gaussian's standard deviation of 0.95 meV, which is four spacings of the lower half of the modes. The modes have Bose–Einstein statistics, and the structure is frozen at every temperature. Anharmonicity, the long free paths of sound waves, any electrons' heat and a film's interfaces are left out.", "known_error": "It usually reads low, and it failed its check on films. For about 55 bulk oxide glasses at room temperature, it gave a median 0.8 of the measured value, and 0.65 to 1.1 for eight in ten. About a quarter of those were measured as diffusivities, which we multiplied by our own heat capacities. For 19 oxide and nitride films the median was 0.8 too, but that range was 0.5 to 1.6, and it predicted the changes between one laboratory's films no better than assuming none. In–Zn and In–Ga–Zn oxides read 0.45 to 0.75, and no oxide of Hf or Zr could be checked. Other temperatures are nearly unchecked, and the cold values can be much lower still, as Si₃N₄'s was at 100 K.", "at_300_k_w_per_m_k": 0.757, "along_x_y_and_z_at_300_k_w_per_m_k": [0.768, 0.731, 0.773], "by_temperature_w_per_m_k": {"100 K": 0.436, "150 K": 0.565, "200 K": 0.654, "250 K": 0.715, "300 K": 0.757, "400 K": 0.808, "500 K": 0.836, "600 K": 0.852}}, "dielectric_response": {"method": "Perturbation theory in r²SCAN+rVV10 by our DFT code, on a shifted 2×2×2 mesh, with the ions' part from the harmonic modes at Γ. One soft mode can dominate that part in a cell.", "known_error": "These weren't themselves checked against measurements. In 356 oxide cells both constants were a median 2% above those of a method in VASP, whose static constant erred by about 25% against measured oxides. That one was 1.6 to 1.8 times too high for five of nine films with much La or Zr, and only 0.4 to 0.6 of the four highest measured constants, those of Nb₂O₅, SrTa₂O₆, LaLuO₃ and a bismuth borate.", "electronic_dielectric_constant": 4.3, "static_dielectric_constant": 13.5, "mean_born_charges_e": {"In": 3.15, "O": -2.08, "Sn": 3.96, "Zn": 2.12}}, "notes_on_the_results": {"remarks": ["1 of the 6 melts showed Bragg peaks at first, and ended amorphous only when cooled again, faster."]}, "run_times": ["r²SCAN+rVV10 relaxation, perturbation theory with a field and Allen–Feldman sums in our DFT code (103 atoms): 664 s on 16 vCPUs (AMD EPYC)."]}